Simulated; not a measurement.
{"formula": "Sr2BiGaO6", "space_group": "I4/m", "property": "elastic stiffness", "method": {"name": "r²SCAN, from the stresses under small strains with the atoms relaxed, at 0 K", "program": "dft", "known_error": "In our tests of r²SCAN on semiconductors and insulators without moments, the bulk modulus was typically 6% from the measured one (167 crystals), and the shear modulus 4%, mostly too high (57)."}, "notes": ["The values leave out spin–orbit coupling."], "caution": "Some of these results are doubtful; see the notes after them.", "values": {"bulk_modulus_GPa": null, "shear_modulus_GPa": null, "young_modulus_GPa": null, "poisson_ratio": null, "elastically_stable": null, "elastic_constants_GPa": null, "density_g_per_cm3": 7.02}, "structure": {"cell": {"a": 5.623, "c": 8.225}, "sites": [["Sr", "4d", 0, 0.5, 0.25], ["Bi", "2a", 0, 0, 0], ["Ga", "2b", 0, 0, 0.5], ["O", "4e", 0, 0, 0.2544], ["O", "8h", 0.2058, 0.3096, 0]], "relaxed_in": "r²SCAN", "starting_structure": "a calculated one from the Alexandria database"}, "ground_state": {"method": "r²SCAN", "program": "dft", "energy_above_hull_meV_per_atom": 22, "magnetic_order": "none"}, "notes_on_the_results": {"notes": ["A strain of about 1% moves atoms by up to 0.21 Å, too far for the stresses to be taken as linear in it, so there are no reliable elastic constants. The crystal is very soft along that motion, or unstable. Atoms of the site O1, counting that element's sites in the structure's order, move furthest, one of them roughly along [2−10], under the strain ε₃ = −1%, ε₄ = −1.5%, ε₆ = −1.5% (x along a and y in the plane of a and b).", "A linear fit to the stresses all the same gives, in GPa, C₁₁ = 239, C₁₂ = 89.1, C₁₃ = 117, C₃₃ = 210, C₄₄ = 30.9, C₆₆ = 78.6, C₁₆ = −6.9 (atoms relaxed under strains of about 1%, x along a and y in the plane of a and b). Hill's mean of those gives a bulk modulus of 148 GPa and a shear modulus of 48.5 GPa. These numbers may be far off, and don't count as results.", "The remaining notes are on the crystal's structure and ground state.", "At its size, the gap in r²SCAN is typically 20 to 40% too narrow, by our tests, and can be under half the real one."]}, "run_times": {"this_property": ["r²SCAN relaxation in a fixed cell for the elastic constants, 4 runs (10 atoms, 432 k-points): from 15 s (4 steps) to 34 s (6 steps) on 16 vCPUs (AMD EPYC), summing to 96 s."]}}